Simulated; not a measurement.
{"formula": "La2Au4Al3Ge", "space_group": "P-4m2", "property": "relaxed structure and formation energy", "method": {"name": "r²SCAN", "program": "our DFT code", "known_error": "On alloys and other crystals with few anions or none in our tests, it missed measured formation enthalpies by 0.05 eV per atom and volumes by 1.5% on average. Its competing phases and elements may have used any of our builds. Put on one zero, their energies agreed within 0.13 meV per atom in nine of ten, but about one magnetic run in fifty ended in another state."}, "notes": ["A learned potential took the relaxation's first steps, and DFT finished it. No distortion of lower symmetry was looked for, except any that an order of spins or orbitals brings, so the crystal may be unstable against one.", "The values with spin–orbit coupling rest on a further run, with no atom moved. All the others leave it out. In our tests on six compounds, our DFT code and VASP differed by 0.01 eV per atom on average in the coupling's effect on the formation energy.", "The hull is built from a list of measured and predicted phases of these elements, in the same method. Most of those were relaxed by a learned potential and then loosely by DFT, which in a few left the potential's cell as it was.", "In our tests the cohesive energies of 22 transition metals missed by 0.4 eV per atom on average, and a compound carries its elements' errors in proportion.", "The states at the Fermi level are averaged over about 0.1 eV.", "A label such as Au1 counts that element's sites, in the structure's order.", "The formation energy is relative to double hcp La, fcc Au, fcc Al and diamond Ge.", "Our list of phases has no other structure of this formula, so none was compared."], "structure": {"cell": {"a": 4.477, "c": 10.402}, "sites": [["La", "2g", 0, 0.5, 0.2525], ["Au", "1a", 0, 0, 0], ["Au", "1b", 0.5, 0.5, 0], ["Au", "2g", 0, 0.5, 0.6305], ["Al", "1c", 0.5, 0.5, 0.5], ["Al", "2g", 0, 0.5, 0.874], ["Ge", "1d", 0, 0, 0.5]], "relaxed_in": "r²SCAN", "before_relaxation": {"source": "a calculated one from the Alexandria database", "space_group": "P-4m2", "cell": {"a": 4.514, "c": 10.429}, "sites": [["La", "2g", 0, 0.5, 0.2515], ["Au", "1a", 0, 0, 0], ["Au", "1b", 0.5, 0.5, 0], ["Au", "2g", 0, 0.5, 0.6309], ["Al", "1c", 0.5, 0.5, 0.5], ["Al", "2g", 0, 0.5, 0.8736], ["Ge", "1d", 0, 0, 0.5]]}}, "values": {"formation_energy_eV_per_atom": -0.77, "energy_above_hull_meV_per_atom": 38, "cohesive_energy_eV_per_atom": 4.39, "band_gap_eV": 0.0, "states_at_fermi_level_per_eV_per_atom": 0.51, "unenhanced_sommerfeld_coefficient_mJ_per_K2_per_mol_of_atoms": 1.21, "density_g_per_cm3": 9.71, "volume_Å3_per_atom": 20.85, "magnetic_order": "none", "formation_energy_with_spin_orbit_eV_per_atom": -0.801, "band_gap_with_spin_orbit_eV": 0.0, "states_at_fermi_level_with_spin_orbit_per_eV_per_atom": 0.48, "dimensions_of_bonding": 3, "is_polar": false, "nearest_neighbours_Å": {"Au–Al": 2.53, "Au–Ge": 2.62, "La–Au": 3.39}, "neighbours": {"La": "8 Au (4 at 3.39 and 4 at 3.45 Å), 6 Al (2 at 3.41 and 4 at 3.43 Å) and 2 Ge at 3.41 Å", "Au1 and Au2": "4 Al at 2.59 Å, 4 Au at 3.17 Å and 4 La at 3.45 Å [distorted cuboctahedron]", "Au3": "3 Al (1 at 2.53 and 2 at 2.62 Å), 2 Ge at 2.62 Å and 4 La at 3.39 Å", "Al1": "4 Au at 2.62 Å, 4 Ge at 3.17 Å and 4 La at 3.41 Å", "Al2": "5 Au (1 at 2.53 and 4 at 2.59 Å) and 4 La at 3.43 Å", "Ge": "4 Au at 2.62 Å, 4 Al at 3.17 Å and 4 La at 3.41 Å"}, "lowest_mixture_of_other_formulas": [{"formula": "LaAu2Al2", "space_group": "P4/nmm", "share_of_atoms": 0.5, "formation_energy_eV_per_atom": -0.83, "structure_is_by_analogy": true}, {"formula": "LaAu2AlGe", "space_group": "P4/nmm", "share_of_atoms": 0.5, "formation_energy_eV_per_atom": -0.786, "structure_is_from": "OQMD"}], "energy_above_that_mixture_meV_per_atom": 38}, "notes_on_the_results": {"notes": ["No lower state came from starting with parallel or opposed spins."]}, "run_times": {"relaxation_and_ground_state": ["The learned potential PET-MAD, first guess at the structure, which DFT may not use (10 atoms): 14 s on 4 vCPUs (AMD EPYC).", "Our DFT code, r²SCAN single point, 8 runs (10 atoms): from 13 s (192 k-points, light settings) to 35 s (192 k-points, spin-polarised, light settings) on 4 vCPUs (AMD EPYC), summing to 3.1 min.", "Our DFT code, r²SCAN single point, 4 runs (20 atoms, spin-polarised, light settings): from 17 s (98 k-points) to 33 s (96 k-points) on 16 vCPUs (AMD EPYC), summing to 89 s.", "Our DFT code, r²SCAN relaxation (10 atoms, 196 k-points, 4 steps): 11 s on 16 vCPUs (AMD EPYC).", "Our DFT code, r²SCAN single point with band energies (10 atoms, 256 k-points, bands at 121 k-points): 16 s on 16 vCPUs (AMD EPYC).", "Our DFT code, r²SCAN single point with density of states (10 atoms, 147 k-points, 1,176-point k-mesh for the density of states): 14 s on 16 vCPUs (AMD EPYC).", "Our DFT code, r²SCAN+SOC single point with density of states (10 atoms, 147 k-points, 1,176-point k-mesh for the density of states): 34 s on 16 vCPUs (AMD EPYC).", "Together these used 57 vCPU-minutes."]}}